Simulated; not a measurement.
{"formula": "Te2SeO7", "space_group": "Pmn2_1", "property": "effective masses", "method": {"name": "r²SCAN+rVV10 without spin–orbit coupling or phonons, as the bare bands' conductivity masses, averaged over each edge's carriers at 300 K", "program": "The DFT code and BoltzTraP2 26.3.1", "known_error": "In our tests against HSE06 with spin–orbit coupling, r²SCAN's mean masses were 8% off for the electrons of 12 semiconductors and 13% off for the holes of nine, which were mostly too light."}, "notes": ["The layers lie in the ac plane.", "A carrier's mass is the harmonic mean over directions.", "The distance to the next band is the least at one k-point, among the states within 0.1 eV of the edge.", "Spin–orbit coupling on its heavy atoms can change the masses markedly.", "Coordinates of k are in the reciprocal axes of the conventional cell.", "The remaining notes are on the crystal's structure and ground state.", "The gap in r²SCAN+rVV10 is typically 20 to 30% too narrow, by our tests."], "values": {"electron_mass_mₑ": 1.4, "electron_masses_by_direction_mₑ": {"along a": 0.86, "along c": 2.0, "along b": 2.0}, "electron_mass_within_layers_mₑ": 1.2, "electron_density_of_states_mass_mₑ": 2.8, "effective_density_of_conduction_states_at_300_K_per_cm3": 1.2e+20, "conduction_bottom_at": "zone-boundary point k = (0, 0.5, 0.5)", "distance_to_the_next_conduction_band_eV": 0.0, "hole_mass_mₑ": 1.8, "hole_masses_by_direction_mₑ": {"along a": 1.1, "along c": 1.9, "along b": 4.4}, "hole_mass_within_layers_mₑ": 1.4, "hole_density_of_states_mass_mₑ": 2.0, "effective_density_of_valence_states_at_300_K_per_cm3": 7.1e+19, "valence_top_at": "zone-boundary point k = (0, 0.5, 0)", "distance_to_the_next_valence_band_eV": 0.41}, "structure": {"cell": {"a": 8.576, "b": 7.372, "c": 4.768}, "sites": [["Te", "4b", 0.2062, 0.1709, 0], ["Se", "2a", 0, 0.4594, 0.4315], ["O", "2a", 0, 0.103, 0.1293], ["O", "2a", 0, 0.3027, 0.6792], ["O", "2a", 0, 0.6649, 0.5562], ["O", "4b", 0.1588, 0.431, 0.2363], ["O", "4b", 0.2146, 0.9166, 0.8469]], "relaxed_in": "r²SCAN+rVV10", "starting_structure": "a calculated one from the Open Quantum Materials Database"}, "ground_state": {"method": "r²SCAN+rVV10", "program": "dft", "energy_above_hull_meV_per_atom": 37, "magnetic_order": "none"}, "notes_on_the_results": {"notes": ["Two bands meet at the conduction bottom."]}, "run_times": {"this_property": ["r²SCAN+rVV10 single point with band energies, 6 runs (20 atoms, 45 k-points): from 16 s (bands at 40 k-points) to 73 s (bands at 320 k-points) on 16 vCPUs (AMD EPYC), summing to 4.3 min.", "r²SCAN+rVV10 single point with band energies (20 atoms, 45 k-points, bands at 1 k-point): 26 s on 4 vCPUs (AMD EPYC).", "BoltzTraP2, band interpolation and Boltzmann transport (20 atoms, 4 bands, 555 irreducible k-points): 18 s on 4 vCPUs (AMD EPYC).", "Together these used 72 vCPU-minutes."]}}